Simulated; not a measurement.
{"formula": "AsI3", "space_group": "R-3", "property": "the band gap in LAK, TASK, mTASK or HLE17, semilocal stand-ins for a hybrid", "method": {"name": "a meta-GGA made for gaps, starting from the crystal as relaxed in r²SCAN+rVV10", "program": "VASP 6.6.1", "settings": {"functional": "TASK"}, "run_in": "TASK", "in_general": "Each meta-GGA is self-consistent on the ground state's structure and magnetic order, without spin–orbit coupling. In our tests against measured gaps, mean errors for s–p semiconductors and wide-gap insulators were: TASK +0.1 and −0.5 eV, mTASK +0.4 and +0.5, LAK −0.2 and −2.4, HLE17 −0.3 and −1.7, and r²SCAN −0.6 and −2.5. All were low for oxides with empty d shells, and TASK averaged −0.7 in oxides and fluorides. VASP gives the levels, and our own scripts find the band edges. Any check in GPAW calls Libxc through a wrapper of our own for LAK and HLE17, and makes some of its PAW files afresh."}, "structure": {"cell": {"a": 7.156, "c": 20.419}, "sites": [["As", "6c", 0, 0, 0.1824], ["I", "18f", 0.0055, 0.3251, 0.7495]], "relaxed_in": "r²SCAN+rVV10", "starting_structure": "a measured one from the Crystallography Open Database"}, "values": {"band_gap_in_TASK_in_eV": 2.71, "excess_of_the_least_direct_gap_over_the_band_gap_in_TASK_in_eV": 0.04}, "notes_on_the_results": {"notes": ["Band gap in TASK, by VASP, on the structure that r²SCAN+rVV10 gave: 2.71 eV, indirect, from a point near k = (0.17, −0.12, 0.87) to a point near k = (0.07, 0, 0.17). At their nearest, the two edges' k-points lie 0.25 Å⁻¹ apart. The least direct gap is 2.75 eV, at a point near k = (0.23, −0.19, 0.57). Here k is in the reciprocal axes of the conventional cell.", "Band gap in r²SCAN+rVV10 itself, by our DFT code in the ground state: 2.33 eV, indirect, from a point near k = (0.19, −0.11, 0.67) to a point near k = (0.24, −0.1, 0.24)."]}, "run_times": {"this_calculation": ["VASP, TASK ground state and band-edge search (8 atoms, 50 k-points): 4.0 min on 16 vCPUs (AMD EPYC)."]}}